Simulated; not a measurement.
{"formula": "AgCu2TaS4", "space_group": "P-42m", "property": "piezoelectric response", "method": {"name": "r²SCAN, from the Berry phases and stresses of strained cells, the Born charges and the vibrations at Γ, at 0 K", "program": "dft", "known_error": "In our tests of r²SCAN on three crystals like wurtzite, d₃₃ was 2 to 20% from the measured one, and a soft crystal's coefficients, or those whose electrons' and atoms' parts largely cancel, can be much further off."}, "notes": ["The coefficients are the independent ones of one domain, in Voigt's notation, with x along a and y in the plane of a and b. e is for a held strain, and d for a free crystal. Both change sign in the inverted crystal.", "The values leave out spin–orbit coupling.", "The remaining notes are on the crystal's structure and ground state.", "r²SCAN puts Cu's and Ag's filled d levels too high, so such a compound's gap is typically 0.6 to 1.1 eV too narrow, and can close."], "caution": "Some of these results are doubtful; see the notes after them.", "values": {"largest_longitudinal_e_C_per_m2": 0.07, "largest_longitudinal_d_pC_per_N": 2.4, "largest_shear_d_pC_per_N": 4.7, "size_of_hydrostatic_d_pC_per_N": 0.0, "largest_longitudinal_g_mV_m_per_N": 46.9, "largest_thickness_coupling_k2_percent": 0.2, "largest_shear_thickness_coupling_k2_percent": 0.6, "largest_clamped_film_e31f_C_per_m2": 0.11, "largest_harvesting_figure_GPa": 0.26, "e_C_per_m2": {"e14": -0.04, "e36": -0.09}, "d_pC_per_N": {"d14": -3.8, "d36": -4.7}, "elastic_constants_GPa": {"C11": 86.6, "C12": 13.9, "C13": 11.9, "C33": 68.4, "C44": 11.3, "C66": 18.8}}, "structure": {"cell": {"a": 5.536, "c": 5.982}, "sites": [["Ag", "1a", 0, 0, 0], ["Cu", "2f", 0.5, 0, 0.5], ["Ta", "1c", 0, 0, 0.5], ["S", "4n", 0.2467, 0.2467, 0.287]], "relaxed_in": "r²SCAN", "starting_structure": "a calculated one, made by putting other elements into a structure from the Materials Project or the Crystallography Open Database and relaxing it with the learned potential PET-OMat"}, "ground_state": {"method": "r²SCAN", "program": "dft", "energy_above_hull_meV_per_atom": 0, "magnetic_order": "none"}, "notes_on_the_results": {"notes": ["The longitudinal e is largest in size along (x, y, z) = (0.58, 0.58, 0.58), at −0.07 C/m². Of that, +0.07 comes from the electrons with the atoms held, and −0.14 from the atoms' shifts, to which the vibration at 400 cm⁻¹ (80% S and 18% Ta, by kinetic energy) gives −0.18.", "A plate's most nearly longitudinal thickness vibration has a coupling k² of up to 0.2%, with the plate's normal along (x, y, z) = (0.55, 0.55, 0.63). Along it, the static permittivity with the cell held is 5.6, and the stiffness against stretching is 52 GPa. A shear thickness vibration's k² is up to 0.6%, with the normal along (x, y, z) = (0.65, 0.00, 0.76). Its motion is along (x, y, z) = (0.00, 1.00, 0.00), with an e of 0.06 C/m² in size and a stiffness at zero field of 14.5 GPa. The static permittivity along that normal is 5.5.", "In a film that its substrate holds in the plane, the transverse coefficient e₃₁,f, which is the charge on its faces for a stretch in the plane, is up to 0.11 C/m² in size, with the film's normal along (x, y, z) = (0.34, 0.34, 0.88). With that normal, e₃₁,f is +0.11 C/m² for a stretch along (x, y, z) = (0.71, −0.71, 0.00), against 0.00 for one across that. Of the +0.11, −0.06 comes from the electrons with the atoms held, and +0.17 from the atoms' shifts, to which the vibration at 401 cm⁻¹ (82% S and 16% Ta, by kinetic energy) gives +0.22. The harvesting figure e₃₁,f²/ε is up to 0.26 GPa, with the normal along (x, y, z) = (0.33, 0.33, 0.88), where the film's relative permittivity is 5.4.", "In size, the largest longitudinal d is 2.4 pC/N, along (x, y, z) = (0.58, 0.58, 0.58). The largest voltage coefficient g of a plate with electrodes on its faces, which is d over the free crystal's permittivity, both along its normal, is 46.9 mV m/N, along (x, y, z) = (0.57, 0.57, 0.59). The largest shear coefficient of any cut is 4.7 pC/N in size, with the field along c, and the shear in the plane normal to the field. The crystal isn't polar, so an equal pressure on all sides gives no polarisation.", "No total e here reaches 0.1 C/m², and two programs' values can differ by 0.02 C/m², so e and the figures that follow from it are rough."]}, "run_times": {"this_property": ["r²SCAN DFPT Γ-point phonons, permittivity and Born charges with their ground state (8 atoms, 5×5×5 k-mesh, further k-points of its own for the field's response): 25 s on 16 vCPUs (AMD EPYC).", "r²SCAN single point with Berry-phase polarisation, 5 runs (8 atoms, 5×5×5 k-mesh): 10 to 16 s each on 4 vCPUs (AMD EPYC), summing to 62 s.", "Together these used 11 vCPU-minutes."]}}